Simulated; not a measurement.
{"title": "First ligand exchange, on amorphous SiO₂ with 4.1 OH per nm²: Si₂H₆ binds at O–H and loses SiH₃ as SiH₄", "sort": "first ligand exchange", "process": "Steps of this sort occur in a precursor's half-cycle of atomic layer deposition. These molecules and this surface are one of many combinations that were calculated for comparison, and need not be a working process.", "equation": "O–H* + Si₂H₆ → O–SiH₃* + SiH₄", "notation": "A star marks what is bound to the surface. SiH₃ is silyl.", "surface": "amorphous SiO₂ with 4.1 OH per nm²", "molecules": ["Si₂H₆, disilane", "SiH₄, silane"], "series": [{"series": "on several surfaces: Si₂H₆ binds at X–H and loses SiH₃ as SiH₄", "what_changes": "the surface", "here": "amorphous SiO₂ with 4.1 OH per nm²"}, {"series": "on amorphous SiO₂ with 4.1 OH per nm²: SiH₃L binds at O–H and loses L as HL", "what_changes": "the ligand L", "here": "SiH₃"}, {"series": "on amorphous SiO₂ with 4.1 OH per nm²: a precursor of Si binds at O–H and loses SiH₃ as SiH₄", "what_changes": "the rest of the precursor", "here": "Si₂H₆"}, {"series": "on amorphous SiO₂ with 4.1 OH per nm²: Si₂H₆ binds at O–H and loses L as HL", "what_changes": "which ligand L reacts", "here": "SiH₃"}], "method": {"slab": "The slab was cut from a glass that the learned potential PET-MAD-S 1.6 quenched from the melt, and that r²SCAN+rVV10 relaxed to zero stress. Its lower part is held, and the cut bonds there are capped with H or OH. That potential chose which silanols to condense, and annealed the top, and r²SCAN+rVV10 then chose among several forms. This is one patch of 1.5 nm² of one glass, whose sites differ from each other and from other patches'. It has strained small rings, and hollows about 5 Å deep. For this record DFT relaxed all but the 34 held atoms of the slab's 101 (Si₂₉H₁₂O₆₀), in a periodic cell of 12.05 by 12.04 Å at 91° (1.45 nm²) that is 27.5 Å high.", "dft": "Plane-wave PAW DFT in our DFT code, with a cutoff of 540 eV (around which the plane waves fade out), the Γ point alone, Gaussian smearing of 0.01 eV and a dipole correction. Each gas is one molecule in a box, at the same cutoff. Structures were converged on r²SCAN+rVV10's own forces, to 0.03 eV/Å unless a doubt says otherwise, by our optimiser, in which a learned potential only chooses the next point. Each energy is then a single point with a search for lower electronic states, magnetic ones included. The values in HSE06-D3(BJ), rev-vdW-DF2, RPBE and ωB97M-V are such single points on r²SCAN+rVV10's structures, and not those methods' own minima or saddles. RPBE has no dispersion term, so can put a state that dispersion binds, as it does a large adsorbed molecule, far too high.", "search": "Paths were searched with the potential PET-MAD (PET-MAD-S 1.6, learned from r²SCAN without spin), with D3(BJ) added. From 7 choices of reacting atoms it relaxed 255 poses with the bonds half made, tried to climb from 37 of them to saddles, and drove the bonds from 20 other starts, and found 33 paths, repeats included. The choices were of these sorts: at an OH bonded to one Si, with that group's own hydrogen; at an OH bonded to one Si, whose proton is passed on by an OH bonded to one Si. A second learned potential made 175 further searches for saddles and relaxed 200 poses of the adsorbed gas. The path that is given began as the second potential's proposal. 9 of the lowest paths were then tried in DFT. The record gives one that runs downhill from the gas if there is one, and otherwise the lowest, preferring those without side reactions. Each saddle has a negative curvature in DFT, and was followed down on both sides. A lower path, or another reaction altogether, may exist. Any barrier between the gas and the path's start wasn't searched for in DFT.", "clusters": "A value “on a cluster” is the slab's in ωB97M-V, plus the named method's less ωB97M-V's on H10OSi3, which is cut from each structure around the reacting atoms, with H on its 3 cut bonds. A gas is its own cluster. Those runs are our DFT code's, all-electron and scalar-relativistic, with the functionals in x2c-TZVPPall with added diffuse functions, and with no counterpoise correction. CCSD(T) is on restricted Hartree–Fock orbitals, with a frozen core and frozen natural orbitals, in x2c-TZVPPall, and MP2 adds the step to x2c-QZVPPall with diffuse functions, without extrapolating. Whatever the cluster leaves out, such as most of a molecule's binding by dispersion, stays the hybrid's. As a test of the cut, the change from r²SCAN+rVV10 to ωB97M-V in the barrier differs by 0.03 eV between cluster and slab, or 1% of that value.", "zero_point_terms": "They are harmonic, from the vibrations of 11 atoms at and around the reacting bonds, with all the others held. Each is for r²SCAN+rVV10's own states, and needn't suit a method whose value is between others.", "warnings": "The optimiser's points go through the program's interface for dynamics, which can warn of a trajectory's energy whenever the search jumps to an unrelated structure. A real change of electronic state at a given structure shows against its single point, and is then listed as a doubt."}, "known_errors": ["This sort of step missed our check against measurements. Against 4 measured apparent activation energies, of silanes with silica's OH and of water with Al–CH₃, with zero-point terms added, r²SCAN+rVV10 was off by 0.27 eV on average (31% of their mean size), and too low in 2. On the same structures the error was 0.26 eV (30%) in HSE06-D3(BJ), 0.28 eV (33%) in rev-vdW-DF2, 0.48 eV (56%) in RPBE. Of 5 differences over 0.3 eV between those cases, r²SCAN+rVV10 had the right sign in 3, and was off by 0.45 eV (55%) on average. One reference was measured in supercritical CO₂, and one is our slope through two measured rates. No barrier of a metal precursor, or on a nitride, was checked. As a rough test of energies, one molecule's ligand exchanges in r²SCAN+rVV10 released this share of a whole cycle's measured heat, which includes the film's condensation: 72% for Al₂O₃.", "In 97 random steps of this kind, searched with one potential, a second search with twice the tries found a path more than 0.1 eV lower, or one with no barrier, in 16, where barriers averaged 0.9 eV. Three slower ones hadn't ended, and neither search can find a mechanism that wasn't among its routes.", "On our structures, mostly of non-metals, VASP's single points repeated 133 of r²SCAN+rVV10's barriers to 0.008 eV on average (1% of their mean size), and 159 reaction energies to 0.012 eV (1%). A finer k-mesh moved such values by under 0.01 eV on average (under 1%), and by 0.17 eV at most.", "Energies are electronic ones, extrapolated to no smearing, with no zero-point, thermal or entropy terms and no spin–orbit coupling. They hold for this slab and coverage, and the slab's size wasn't varied for this case."], "reacting_bonds": {"site_and_mechanism": "at an OH bonded to one Si, with that group's own hydrogen", "bonds_to_form": ["H93–Si106", "Si102–O92"], "bonds_to_break": ["O92–H93", "Si102–Si106"]}, "outcome": "One saddle was found on the path.", "values": [{"quantity": "barrier", "definition": "The energy of the saddle less that of the adsorbed complex. The path itself starts 0.09 eV above the latter, and no barrier between those two was calculated.", "eV": {"r²SCAN+rVV10": 1.84, "CCSD(T) on a cluster": 2.07, "HSE06-D3(BJ)": 1.92, "rev-vdW-DF2": 1.83, "RPBE": 1.84, "ωB97M-V": 1.98}, "agreement": "The slab's 4 methods with dispersion span 0.15 eV, or 8% of r²SCAN+rVV10's value.", "zero_point_term_to_add_eV": {"r²SCAN+rVV10": -0.06}}, {"quantity": "saddle's energy from the gas", "definition": "The energy of the saddle less that of the reactants apart. It's negative where the saddle lies below the gas's level.", "eV": {"r²SCAN+rVV10": 1.33, "CCSD(T) on a cluster": 1.5, "HSE06-D3(BJ)": 1.25, "rev-vdW-DF2": 1.31, "RPBE": 2.05, "ωB97M-V": 1.41}, "agreement": "The slab's 4 methods with dispersion agree on the sign, and span 0.16 eV, or 12% of r²SCAN+rVV10's value. RPBE, without dispersion, has the same sign as r²SCAN+rVV10.", "zero_point_term_to_add_eV": {"r²SCAN+rVV10": -0.03}}, {"quantity": "reverse barrier", "definition": "The energy of the saddle less that of the path's end.", "eV": {"r²SCAN+rVV10": 2.71, "CCSD(T) on a cluster": 3.03, "HSE06-D3(BJ)": 2.68, "rev-vdW-DF2": 2.64, "RPBE": 2.61, "ωB97M-V": 2.94}, "agreement": "The slab's 4 methods with dispersion span 0.30 eV, or 11% of r²SCAN+rVV10's value.", "zero_point_term_to_add_eV": {"r²SCAN+rVV10": -0.03}}, {"quantity": "largest rise", "definition": "Each method's own largest rise from one state to a later one, between the reactants and the products, among the states that it calculated. In r²SCAN+rVV10 it's from the adsorbed complex to the saddle.", "eV": {"r²SCAN+rVV10": 1.84, "CCSD(T) on a cluster": 2.07, "HSE06-D3(BJ)": 1.92, "rev-vdW-DF2": 1.83, "RPBE": 2.05, "ωB97M-V": 1.98}, "agreement": "The slab's 4 methods with dispersion span 0.15 eV, or 8% of r²SCAN+rVV10's value.", "zero_point_term_to_add_eV": {"r²SCAN+rVV10": -0.06}}, {"quantity": "adsorption energy", "definition": "The energy of the adsorbed complex less that of the reactants apart. It's negative where the gas binds, before it reacts. Only places near the reacting sites were searched.", "eV": {"r²SCAN+rVV10": -0.51, "CCSD(T) on a cluster": -0.56, "HSE06-D3(BJ)": -0.66, "rev-vdW-DF2": -0.52, "RPBE": 0.21, "ωB97M-V": -0.56}, "agreement": "The slab's 4 methods with dispersion agree on the sign, and span 0.15 eV, or 29% of r²SCAN+rVV10's value. RPBE, without dispersion, has the opposite sign to r²SCAN+rVV10.", "zero_point_term_to_add_eV": {"r²SCAN+rVV10": 0.03}}, {"quantity": "reaction energy", "definition": "The energy of the products apart less that of the reactants apart. It's negative where the step releases energy. The surface after was relaxed from this path's end, and may not be in its lowest form.", "eV": {"r²SCAN+rVV10": -1.08, "CCSD(T) on a cluster": -1.19, "HSE06-D3(BJ)": -1.02, "rev-vdW-DF2": -1.02, "RPBE": -0.66, "ωB97M-V": -1.19}, "agreement": "The slab's 4 methods with dispersion agree on the sign, and span 0.17 eV, or 16% of r²SCAN+rVV10's value. RPBE, without dispersion, has the same sign as r²SCAN+rVV10.", "zero_point_term_to_add_eV": {"r²SCAN+rVV10": -0.04}}, {"quantity": "reaction energy before anything leaves", "definition": "The energy of the path's end less that of the reactants apart.", "eV": {"r²SCAN+rVV10": -1.38, "CCSD(T) on a cluster": -1.53, "HSE06-D3(BJ)": -1.43, "rev-vdW-DF2": -1.32, "RPBE": -0.56, "ωB97M-V": -1.52}, "agreement": "The slab's 4 methods with dispersion agree on the sign, and span 0.20 eV, or 14% of r²SCAN+rVV10's value. RPBE, without dispersion, has the same sign as r²SCAN+rVV10.", "zero_point_term_to_add_eV": {"r²SCAN+rVV10": 0.0}}, {"quantity": "desorption energy of what leaves", "definition": "The energy of the products apart less that of the path's end. It includes the surface's relaxation afterwards, and no barrier to it was searched for.", "eV": {"r²SCAN+rVV10": 0.3, "CCSD(T) on a cluster": 0.34, "HSE06-D3(BJ)": 0.41, "rev-vdW-DF2": 0.3, "RPBE": -0.11, "ωB97M-V": 0.34}, "agreement": "The slab's 4 methods with dispersion agree on the sign, and span 0.11 eV, or 37% of r²SCAN+rVV10's value. RPBE, without dispersion, has the opposite sign to r²SCAN+rVV10.", "zero_point_term_to_add_eV": {"r²SCAN+rVV10": -0.04}}], "rate_constants": {"about": "log₁₀ of rates in s⁻¹ over one saddle at one site, by harmonic transition-state theory. Each takes its method's energies, and r²SCAN+rVV10's quantum vibrations of the atoms that the zero-point terms cover, with those under 50 cm⁻¹ raised to that. The spread is that of the methods with dispersion. It isn't the whole error, since tunnelling, other paths, anharmonic motion and the other atoms' entropy are left out. None is given where a barrier is too low for the theory, or from a molecule that the method binds by under 3kT. They haven't been checked against measurements, and aren't rates of growth or etching.", "tables": [{"of": "From the gas over the saddle. It's for a free site and an ideal gas at 1 Torr, and holds while adsorbed molecules mostly desorb again. None is given where they would mostly fill the site.", "rates": [{"celsius": 100, "log10_per_second": {"r²SCAN+rVV10": -16.6, "CCSD(T) on a cluster": -18.9, "HSE06-D3(BJ)": -15.6, "rev-vdW-DF2": -16.3, "RPBE": -26.3, "ωB97M-V": -17.7}, "spread_in_decades": 3.3}, {"celsius": 200, "log10_per_second": {"r²SCAN+rVV10": -12.8, "CCSD(T) on a cluster": -14.6, "HSE06-D3(BJ)": -12.0, "rev-vdW-DF2": -12.6, "RPBE": -20.5, "ωB97M-V": -13.7}, "spread_in_decades": 2.6}, {"celsius": 300, "log10_per_second": {"r²SCAN+rVV10": -10.3, "CCSD(T) on a cluster": -11.8, "HSE06-D3(BJ)": -9.6, "rev-vdW-DF2": -10.2, "RPBE": -16.7, "ωB97M-V": -11.0}, "spread_in_decades": 2.2}, {"celsius": 400, "log10_per_second": {"r²SCAN+rVV10": -8.6, "CCSD(T) on a cluster": -9.8, "HSE06-D3(BJ)": -8.0, "rev-vdW-DF2": -8.4, "RPBE": -13.9, "ωB97M-V": -9.1}, "spread_in_decades": 1.8}]}, {"of": "From the adsorbed complex over the saddle. The molecule can desorb instead, so this doesn't rank gases by how readily they react.", "rates": [{"celsius": 100, "log10_per_second": {"r²SCAN+rVV10": -12.3, "CCSD(T) on a cluster": -15.3, "HSE06-D3(BJ)": -13.3, "rev-vdW-DF2": -12.1, "RPBE": null, "ωB97M-V": -14.1}, "spread_in_decades": 3.2}, {"celsius": 200, "log10_per_second": {"r²SCAN+rVV10": -7.3, "CCSD(T) on a cluster": -9.6, "HSE06-D3(BJ)": -8.1, "rev-vdW-DF2": -7.1, "RPBE": null, "ωB97M-V": -8.7}, "spread_in_decades": 2.5}, {"celsius": 300, "log10_per_second": {"r²SCAN+rVV10": -4.0, "CCSD(T) on a cluster": -6.0, "HSE06-D3(BJ)": -4.6, "rev-vdW-DF2": -3.9, "RPBE": null, "ωB97M-V": -5.2}, "spread_in_decades": 2.1}, {"celsius": 400, "log10_per_second": {"r²SCAN+rVV10": -1.7, "CCSD(T) on a cluster": -3.4, "HSE06-D3(BJ)": -2.3, "rev-vdW-DF2": -1.6, "RPBE": null, "ωB97M-V": -2.7}, "spread_in_decades": 1.8}]}, {"of": "Backwards from the path's end over the saddle. The molecule can desorb instead, so this doesn't rank gases by how readily they react.", "rates": [{"celsius": 100, "log10_per_second": {"r²SCAN+rVV10": -25.2, "CCSD(T) on a cluster": -29.5, "HSE06-D3(BJ)": -24.8, "rev-vdW-DF2": -24.2, "RPBE": null, "ωB97M-V": -28.3}, "spread_in_decades": 5.3}, {"celsius": 200, "log10_per_second": {"r²SCAN+rVV10": -17.6, "CCSD(T) on a cluster": -21.0, "HSE06-D3(BJ)": -17.3, "rev-vdW-DF2": -16.8, "RPBE": null, "ωB97M-V": -20.0}, "spread_in_decades": 4.2}, {"celsius": 300, "log10_per_second": {"r²SCAN+rVV10": -12.6, "CCSD(T) on a cluster": -15.4, "HSE06-D3(BJ)": -12.4, "rev-vdW-DF2": -12.0, "RPBE": null, "ωB97M-V": -14.6}, "spread_in_decades": 3.4}, {"celsius": 400, "log10_per_second": {"r²SCAN+rVV10": -9.1, "CCSD(T) on a cluster": -11.5, "HSE06-D3(BJ)": -8.9, "rev-vdW-DF2": -8.6, "RPBE": null, "ωB97M-V": -10.8}, "spread_in_decades": 2.9}]}]}, "notes": ["A separate search over sites and conformers found no product of this equation alone that lies more than 0.05 eV below this path's."], "states": {"about": "All of these are r²SCAN+rVV10's, unless a key names another method. An atom's number is its place in the cell, and a bonded neighbour is any atom within about 1.3 times the sum of the covalent radii, which at a saddle can be a mere contact. Energies count from the surface before the step, with any arriving gas far away. An imaginary wavenumber is from DFT's curvature along a direction that the optimiser's model gave, so its size is a lower limit. Stiff vibrations are the harmonic ones above 1300 cm⁻¹, of the atoms around the reacting bonds alone. Bader's charges are left out where their basins were doubtful, and on a slab with covalent bonds between like atoms, where their signs can mislead. Löwdin's are on another scale, and are too positive by the electrons that their orbitals miss, as their mean shows. A slab's gap and edges are those of the whole thin slab at its k-points, surface states and underside included, so they aren't the material's own. Where a molecule has no bound empty level, its LUMO is a state of its box. The dipole is the whole cell's, and is positive where its positive end is on top.", "in_order": [{"state": "the surface before the step", "is": "a minimum", "lengths_Å": {"O92–H93": 0.96}, "stiff_vibrations_per_cm": [3892], "bonded_neighbours_Å": {"O92": "H93 0.96, Si71 1.62", "H93": "O92 0.96"}, "bader_charges_e": {"O92": -1.44, "H93": 0.61}, "loewdin_charges_e": {"O92": -0.77, "H93": 0.44, "mean of all atoms": 0.07}, "gap_eV": {"r²SCAN+rVV10": 6.22, "HSE06-D3(BJ)": 7.34}, "band_edges_from_the_vacuum_eV": {"r²SCAN+rVV10": {"highest_filled": -8.15, "lowest_empty": -1.93}, "HSE06-D3(BJ)": {"highest_filled": -9.09, "lowest_empty": -1.75}}, "dipole_e_Å": -0.49}, {"state": "the arriving gas", "is": "a molecule of Si₂H₆", "lengths_Å": {"Si102–Si106": 2.33}, "stiff_vibrations_per_cm": [2208, 2215, 2216, 2217, 2226, 2226], "bonded_neighbours_Å": {"Si102": "H103 1.48, H105 1.48, H104 1.48, Si106 2.33", "Si106": "H109 1.48, H107 1.48, H108 1.48, Si102 2.33"}, "loewdin_charges_e": {"Si102": 0.4, "Si106": 0.4, "mean of all atoms": 0.05}, "homo_lumo_gap_eV": {"r²SCAN+rVV10": 7.19, "HSE06-D3(BJ)": 7.47}}, {"state": "the adsorbed complex", "is": "a minimum off the path, the lowest that was found with the gas whole, which may lie at another site", "energy_eV": -0.51, "lengths_Å": {"Si102–Si106": 2.34, "H109–H101": 1.8, "Si102–O94": 3.33}, "stiff_vibrations_per_cm": [2175, 2211, 2217, 2221, 2232, 2255, 3892], "bonded_neighbours_Å": {"O94": "H95 0.97, Si72 1.60", "H101": "O100 0.97", "Si102": "H104 1.48, H105 1.48, H103 1.48, Si106 2.34", "Si106": "H108 1.48, H107 1.49, H109 1.49, Si102 2.34", "H109": "Si106 1.49"}, "loewdin_charges_e": {"O94": -0.76, "H101": 0.43, "Si102": 0.4, "Si106": 0.4, "H109": -0.14, "mean of all atoms": 0.07}, "gap_eV": {"r²SCAN+rVV10": 5.62, "HSE06-D3(BJ)": 6.3}, "dipole_e_Å": -0.49}, {"state": "the path's start", "is": "a minimum", "energy_eV": -0.42, "lengths_Å": {"H93–Si106": 4.35, "Si102–O92": 3.42, "O92–H93": 0.96, "Si102–Si106": 2.34}}, {"state": "the saddle", "is": "a saddle", "energy_eV": 1.33, "lengths_Å": {"H93–Si106": 2.16, "Si102–O92": 1.87, "O92–H93": 1.04, "Si102–Si106": 2.68}, "angles_deg": {"O92–H93–Si106": 140, "Si102–Si106–H93": 50, "H93–O92–Si102": 88, "Si106–Si102–O92": 81}, "imaginary_wavenumber_per_cm": 398, "stiff_vibrations_per_cm": [2058, 2127, 2142, 2176, 2190, 2245, 2469], "bonded_neighbours_Å": {"O92": "H93 1.04, Si71 1.68, Si102 1.87", "H93": "O92 1.04", "Si102": "H105 1.48, H104 1.49, H103 1.50, O92 1.87, Si106 2.68", "Si106": "H108 1.49, H107 1.50, H109 1.51, Si102 2.68"}, "bader_charges_e": {"O92": -1.55, "H93": 0.53, "Si102": 2.67, "Si106": 1.67}, "loewdin_charges_e": {"O92": -0.71, "H93": 0.35, "Si102": 0.72, "Si106": 0.12, "mean of all atoms": 0.07}, "gap_eV": {"r²SCAN+rVV10": 3.92, "HSE06-D3(BJ)": 4.52}, "dipole_e_Å": -0.77}, {"state": "the path's end", "is": "a minimum", "energy_eV": -1.38, "lengths_Å": {"H93–Si106": 1.48, "Si102–O92": 1.64, "O92–H93": 3.15, "Si102–Si106": 4.3}, "stiff_vibrations_per_cm": [2178, 2227, 2232, 2240, 2250, 2255, 2261], "bonded_neighbours_Å": {"O92": "Si71 1.61, Si102 1.64", "H93": "Si106 1.48", "Si102": "H105 1.48, H104 1.48, H103 1.48, O92 1.64", "Si106": "H107 1.48, H108 1.48, H93 1.48, H109 1.49"}, "bader_charges_e": {"O92": -1.69, "H93": -0.69, "Si102": 2.95, "Si106": 2.77}, "loewdin_charges_e": {"O92": -0.83, "H93": -0.1, "Si102": 0.98, "Si106": 0.54, "mean of all atoms": 0.07}, "gap_eV": {"r²SCAN+rVV10": 6.23, "HSE06-D3(BJ)": 7.25}, "dipole_e_Å": -0.56}, {"state": "the surface after the step", "is": "a minimum", "lengths_Å": {"Si102–O92": 1.64}, "stiff_vibrations_per_cm": [2225, 2230, 2258], "bonded_neighbours_Å": {"O92": "Si71 1.61, Si102 1.64", "Si102": "H105 1.48, H103 1.48, H104 1.48, O92 1.64"}, "bader_charges_e": {"O92": -1.69, "Si102": 2.95}, "loewdin_charges_e": {"O92": -0.83, "Si102": 0.99, "mean of all atoms": 0.07}, "gap_eV": {"r²SCAN+rVV10": 6.22, "HSE06-D3(BJ)": 7.26}, "band_edges_from_the_vacuum_eV": {"r²SCAN+rVV10": {"highest_filled": -8.2, "lowest_empty": -1.99}, "HSE06-D3(BJ)": {"highest_filled": -9.04, "lowest_empty": -1.79}}, "dipole_e_Å": -0.54}, {"state": "the leaving gas", "is": "a molecule of SiH₄", "lengths_Å": {"H93–Si106": 1.48}, "stiff_vibrations_per_cm": [2237, 2243, 2243, 2243], "bonded_neighbours_Å": {"H93": "Si106 1.48", "Si106": "H107 1.48, H109 1.48, H108 1.48, H93 1.48"}, "bader_charges_e": {"H93": -0.69, "Si106": 2.77}, "loewdin_charges_e": {"H93": -0.08, "Si106": 0.56, "mean of all atoms": 0.05}, "homo_lumo_gap_eV": {"r²SCAN+rVV10": 8.81, "HSE06-D3(BJ)": 9.02}}]}, "structures": {"about": "Positions in Å of the reacting groups and the atoms that hold them, with the vacuum along +z. The slab is periodic in its plane, so two bonded atoms may be printed a cell apart. The minima and saddles are r²SCAN+rVV10's.", "the path's start": "Si71 10.29 0.71 14.48; O92 11.25 0.97 15.76; H93 11.12 0.45 16.56; Si102 14.46 1.04 16.94; H103 14.11 -0.09 16.04; H104 15.78 0.77 17.56; H105 13.43 1.11 18.00; Si106 14.51 3.06 15.76; H107 15.48 3.04 14.64; H108 14.83 4.19 16.67; H109 13.15 3.32 15.19", "the saddle": "Si71 10.26 0.68 14.42; O92 11.24 0.91 15.77; H93 11.59 1.86 16.00; Si102 12.83 0.22 16.46; H103 12.35 -1.12 16.00; H104 14.17 0.30 15.81; H105 12.86 0.12 17.94; Si106 13.39 2.84 16.67; H107 13.89 3.49 15.42; H108 14.60 2.58 17.51; H109 12.71 3.97 17.40", "the path's end": "Si71 10.29 0.70 14.48; O92 11.18 0.87 15.81; H93 13.73 2.58 15.06; Si102 12.37 0.09 16.63; H103 11.94 -1.29 16.94; H104 13.60 0.04 15.80; H105 12.63 0.85 17.87; Si106 14.74 3.52 15.60; H107 15.85 3.69 14.64; H108 15.23 3.04 16.91; H109 14.06 4.83 15.80"}, "run_times": ["search for the step's paths with the learned potential PET-MAD and D3(BJ) (109 atoms): 4,291 s on 16 vCPUs (Intel Xeon).", "first guesses at the step's saddles with the learned potential PET-MAD and D3(BJ) (109 atoms): 263 s on 16 vCPUs (Intel Xeon).", "searches for saddles and their ends with a learned potential, and not DFT, 3 runs (109 atoms): 37 to 376 s each on one shared H100.", "turning groups about their bonds, with no energies: 2 s on 4 vCPUs (AMD EPYC).", "relaxations with a learned potential, and not DFT, 2 runs (104 to 109 atoms): 27 to 34 s each on one shared H100.", "checks of the proposed structures with the learned potential PET-MAD and D3(BJ), 2 runs (109 atoms): 59 to 183 s each on 8 vCPUs (AMD EPYC).", "r²SCAN+rVV10 relaxation in our DFT code, with the learned potential PET-MAD choosing the steps, 10 runs (101 to 109 atoms): 30 to 88 s each on 16 vCPUs (AMD EPYC).", "r²SCAN+rVV10 single point in our DFT code, with a search for lower electronic states, 13 runs (101 to 109 atoms): 40 to 75 s each on 16 vCPUs (AMD EPYC, Intel Xeon).", "r²SCAN+rVV10 relaxation of a molecule in our DFT code, with the learned potential PET-MAD choosing the steps, 3 runs (5 to 8 atoms): 24 to 44 s each on 8 vCPUs (AMD EPYC, Intel Xeon).", "r²SCAN+rVV10 single point of a molecule in our DFT code, with a search for lower electronic states, 3 runs (5 to 8 atoms): 29 to 45 s each on 8 vCPUs (AMD EPYC, Intel Xeon).", "r²SCAN+rVV10 search for saddles and their ends in our DFT code, with the learned potential PET-MAD choosing the steps (109 atoms): 2,081 s on 16 vCPUs (AMD EPYC).", "search for the lowest product with the learned potential PET-MAD and D3(BJ) (109 atoms): 586 s on 16 vCPUs (AMD EPYC).", "rev-vdW-DF2 single point of a molecule in our DFT code, with a search for lower electronic states, 2 runs (5 to 8 atoms): 22 to 34 s each on 8 vCPUs (AMD EPYC).", "RPBE single point of a molecule in our DFT code, with a search for lower electronic states, 2 runs (5 to 8 atoms): 11 to 13 s each on 8 vCPUs (AMD EPYC).", "HSE06-D3(BJ) single point of a molecule in our DFT code, with a search for lower electronic states, 2 runs (5 to 8 atoms): 21 to 25 s each on 8 vCPUs (AMD EPYC).", "ωB97M-V single point of a molecule in our DFT code, with a search for lower electronic states, 2 runs (5 to 8 atoms): 54 to 102 s each on 8 vCPUs (AMD EPYC).", "rev-vdW-DF2 single point in our DFT code, with a search for lower electronic states (101 atoms): 30 s on 16 vCPUs (AMD EPYC).", "RPBE single point in our DFT code, with a search for lower electronic states (101 atoms): 18 s on 16 vCPUs (AMD EPYC).", "HSE06-D3(BJ) single point in our DFT code, with a search for lower electronic states (101 atoms): 15 s on one H200.", "ωB97M-V single point in our DFT code, with a search for lower electronic states (101 atoms): 30 s on one H200.", "rev-vdW-DF2 single points on 4 structures in our DFT code, with a search for lower electronic states (109 atoms): 162 s on 16 vCPUs (AMD EPYC).", "RPBE single points on 4 structures in our DFT code, with a search for lower electronic states (109 atoms): 77 s on 16 vCPUs (AMD EPYC).", "HSE06-D3(BJ) single points on 4 structures in our DFT code, with a search for lower electronic states (109 atoms): 51 s on one H200.", "ωB97M-V single points on 4 structures in our DFT code, with a search for lower electronic states (109 atoms): 84 s on one H200.", "r²SCAN+rVV10 force constants by finite differences in our DFT code, 5 runs (101 to 109 atoms): 181 to 758 s each on 16 vCPUs (AMD EPYC, Intel Xeon).", "r²SCAN+rVV10 force constants by finite differences in our DFT code, 2 runs (5 to 8 atoms): 94 to 181 s each on 8 vCPUs (AMD EPYC).", "single points of a molecule or a capped cluster in HSE06-D3(BJ), ωB97M-V, r²SCAN+rVV10, in a triple-zeta basis, in our DFT code, 7 runs (5 to 14 atoms): 6 to 10 s each on 8 vCPUs (AMD EPYC).", "CCSD(T) of a molecule or a capped cluster in a triple-zeta basis, with MP2 in a quadruple-zeta one, in our DFT code, 7 runs (5 to 14 atoms): 6 to 59 s each on 8 vCPUs (AMD EPYC)."]}